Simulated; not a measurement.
{"formula": "BaTiSi2O7", "space_group": "C2", "property": "spin–orbit splittings at the band edges", "method": {"name": "r²SCAN with spin–orbit coupling", "program": "dft", "known_error": "In our tests on 11 semiconductors with no atom heavier than tellurium, r²SCAN's split-off energies were typically 5% under the measured ones (in Carrier and Wei, arXiv:cond-mat/0403409), while its gaps are usually too narrow, and its spin splittings have had only one test against measurement (Sakano et al., arXiv:1205.3005)."}, "notes": ["The bands, and so the gap, were made self-consistent with spin–orbit coupling, with no atom moved.", "Coordinates of k are in the reciprocal axes of the conventional cell.", "The remaining notes are on the crystal's structure and ground state.", "The gap in r²SCAN is typically 20 to 30% too narrow, by our tests."], "structure": {"cell": {"a": 7.015, "b": 8.455, "c": 4.662, "beta": 97.37}, "sites": [["Ba", "2a", 0, 0, 0], ["Ti", "2a", 0, 0.5847, 0], ["Si", "4c", 0.2105, 0.2653, 0.4322], ["O", "2b", 0, 0.189, 0.5], ["O", "4c", 0.1492, 0.7656, 0.2699], ["O", "4c", 0.1551, 0.4267, 0.2414], ["O", "4c", 0.1957, 0.6357, 0.7728]], "relaxed_in": "r²SCAN", "starting_structure": "a calculated one from the Alexandria database"}, "values": {"r²SCAN_gap_without_the_coupling_eV": 2.99, "r²SCAN_gap_with_the_coupling_eV": 2.98, "valence_top_at": "near k = (0.07, 1, 0.46)", "conduction_bottom_at": "zone-boundary point k = (0, 1, 0)", "valence_spin_splitting_meV": 3, "valence_spin_splitting_coefficient_α_eV_Å": "under 0.05", "conduction_spin_splitting_meV": 0, "conduction_spin_splitting_coefficient_α_eV_Å": "under 0.05"}, "ground_state": {"method": "r²SCAN", "program": "dft", "energy_above_hull_meV_per_atom": 142, "magnetic_order": "none"}, "notes_on_the_results": {"notes": ["Without the coupling, neither edge is a threefold level that lies clear of the other bands, so no split-off energy is given.", "Spins at the valence edge: the band's two branches lie 2.7 meV apart. The edge lies 0.079 Å⁻¹ from the zone-boundary point k = (0, 1, 0.5), where time reversal makes them meet, and under 1 meV higher than the band there. Near that point they have no splitting that is linear in k, or one with a coefficient under 0.05 eV Å. The fit gives about 0.048, which is too small to be resolved here.", "Spins at the conduction edge: the band's two branches lie within 1 meV of each other. Near the zone-boundary point k = (0, 1, 0) they have no splitting that is linear in k, or one with a coefficient under 0.05 eV Å. The fit gives about 0.016, which is too small to be resolved here.", "The remaining notes are on the crystal's structure and ground state.", "Another structure of this formula, in space group P-1, lies 118 meV per atom below the crystal."]}, "run_times": {"this_property": ["r²SCAN+SOC single point with band energies (11 atoms, 75 k-points, with a search for the band edges over many further k-points): 29 s on 16 vCPUs (Intel Xeon)."]}}